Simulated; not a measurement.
{"property": "XPS core-level shifts at a defect", "host": "bixbyite In₂O₃", "formula": "In2O3", "space_group": "Ia-3", "defect": "N on a site of O next to Zr on a site of In", "symbol": "N_O–Zr_In(0)", "charge": 0, "series": ["Core-level shifts of N in bixbyite In₂O₃", "Core-level shifts of Zr in bixbyite In₂O₃", "Core-level shifts of the host's atoms around a guest on a site of O next to Zr on a site of In in bixbyite In₂O₃"], "method": "Every value is calculated by DFT, and not measured, in the plane-wave PAW program VASP 6.6.1. The cell has 160 sites, on a lattice from r²SCAN in our DFT code, with one mean-value k-point, a cutoff of 410 eV and the PAW files In_d, N, O and Zr_sv. The start is the lowest state of this charge in an earlier search of many sites, shapes and spins, in r²SCAN and HSE06. Its relaxation is in the meta-GGA r²SCAN, as a closed shell. That state's bonds, charges and core levels are used to choose at most three atoms, within 5.5 Å of the defect. On that structure, r²SCAN, the screened hybrid HSE06 and the GGA PBEsol give each one's binding energy as the difference of two total energies (ΔSCF), without and with a whole core hole. Its electron leaves the cell, the valence electrons relax, and the atoms and the other core electrons are held. The hole has no spin, and there is no spin–orbit coupling. Such an energy holds a constant of the PAW file, so only its shift is given, from a reference in the same supercell. Our own code aligns each cell with the perfect one by its far atoms' core levels, and takes out the potential of a charged defect's images, as Kumagai and Oba's point charges (Phys. Rev. B 89, 195205) in the crystal's calculated static permittivity. Bader charges are from critic2, with the smooth valence density summed in the whole density's basins, so they can differ from all-electron ones. The warm-ups start from neutral atoms' density, which in a charged cell draws a harmless warning from VASP's mixer (BRMIX).", "definitions": "A positive shift is to a higher binding energy. It's that between two peaks of one sample, with one Fermi level, in the limit of few defects. A defect that moves the Fermi level also moves all the peaks together, which isn't counted. A charged defect's own potential is counted, with no screening by free carriers or by a nearby defect of the other sign. The initial-state part is from the Kohn–Sham core level in the ground state, and the screening part is the rest, which is negative where the electrons screen the hole better than at the reference. The final state is the one that an SCF with a closed shell reached, and there are no satellites, widths or intensities. Few atoms lie beside a dilute defect, so a shift doesn't show that its peak could be seen. A small v is a vacancy.", "lab_check": "This method missed its lab check, whose mark was a mean miss of 25%. On 36 shifts of a host's atom with one or two known bonds changed, r²SCAN's mean miss was 0.63 eV, or 56% of the measured shifts' mean size (59% in HSE06 and 52% in PBEsol). Of the 34 that were measured at 0.3 eV or more, it gave 33 the right sign and 1 almost no shift, but it gave the smaller shift of Si–H in silicon the wrong sign. All are lines of O, C, Si, Ge or As, so no metal's line was checked, and none was measured at a lone defect in a bulk crystal. They are of the same bond at a surface, at an interface or in a film, where its strain, screening and charge differ. Our shift was too large in 13 of the 14 where our defect was charged (mostly O–H), and too small in 15 of the 22 where it was neutral. On 6 shifts between two forms of a guest, mostly in heavily doped or implanted samples, r²SCAN's mean miss was 2.55 eV (89%), with every sign right. Most of that miss is from two shifts in SiO₂ between forms of opposite charge, which it made about 2.5 times too large.", "known_error": "In our tests in r²SCAN, a cell about twice as large moved 35 shifts at 16 charged defects by a mean 0.02 eV (1.5% of their mean size) and at most 0.08, and 12 shifts at 6 neutral ones by a mean 0.04 eV (6%) and at most 0.15, at a deep defect in silicon. A cutoff of 600 eV with harder PAW files for the light elements moved 20 shifts by a mean 0.01 eV (0.7%). Like atoms' core levels in the perfect cells differ by up to 0.04 eV, and mostly by under 0.01, so a shift of under 0.1 eV means little. Searching 61 defects again, with three times the random moves, found a lower state at 7 of their 183 stable charges (4%).", "lines": [{"line": "N 1s", "atom": "N1", "which": "the defect's own N", "neighbours_in_r²SCAN": "1 Zr at 2.07 Å and 3 In at 2.13 to 2.21 Å", "Bader_charge_in_r²SCAN_e": -1.58, "against": "the line of N_O(-1) in the same crystal", "shift_eV": {"r²SCAN": 0.45, "HSE06": 0.45, "PBEsol": 0.39}, "agreement_between_methods": "The three methods agree on the sign. They span 0.06 eV, or 14% of their mean size.", "parts_in_r²SCAN_eV": {"initial_state": 0.35, "screening": 0.1}, "alignment_and_images_included_in_r²SCAN_eV": 0.29, "reference_sites_in_r²SCAN": [{"neighbours": "4 In at 2.09 to 2.16 Å", "Bader_charge_e": -1.5}]}, {"line": "Zr 3d", "atom": "Zr2", "which": "the defect's own Zr", "neighbours_in_r²SCAN": "1 N at 2.07 Å and 5 O at 2.09 to 2.24 Å", "Bader_charge_in_r²SCAN_e": 2.57, "against": "the line of Zr_In(+1) in the same crystal", "shift_eV": {"r²SCAN": -0.92, "HSE06": -0.96, "PBEsol": -0.84}, "agreement_between_methods": "The three methods agree on the sign. They span 0.12 eV, or 13% of their mean size.", "parts_in_r²SCAN_eV": {"initial_state": -0.76, "screening": -0.16}, "alignment_and_images_included_in_r²SCAN_eV": -0.29, "reference_sites_in_r²SCAN": [{"neighbours": "6 O at 2.07 to 2.19 Å", "Bader_charge_e": 2.64}]}, {"line": "In 3d", "atom": "In5", "which": "the In whose bonds the defect changes most, or one of several such, which is on or near a site of its own, 2.1 Å from the nearest part of the defect", "neighbours_in_r²SCAN": "1 N at 2.13 Å and 5 O at 2.16 to 2.26 Å", "Bader_charge_in_r²SCAN_e": 1.87, "against": "the line of In on the same kind of site in the perfect crystal", "shift_eV": {"r²SCAN": -0.29, "HSE06": -0.31, "PBEsol": -0.25}, "shift_from_the_mean_line_of_all_its_sites_eV": {"r²SCAN": -0.28, "HSE06": -0.3, "PBEsol": -0.24}, "agreement_between_methods": "The three methods agree on the sign. They span 0.06 eV, or 21% of their mean size.", "parts_in_r²SCAN_eV": {"initial_state": -0.18, "screening": -0.11}, "alignment_and_images_included_in_r²SCAN_eV": 0.01, "reference_sites_in_r²SCAN": [{"share": 0.25, "neighbours": "6 O at 2.18 Å", "Bader_charge_e": 1.94, "shift_from_the_mean_eV": -0.04}, {"is_this_atom's": true, "share": 0.75, "neighbours": "6 O at 2.13 to 2.23 Å", "Bader_charge_e": 1.93, "shift_from_the_mean_eV": 0.01}]}], "structure_in_r²SCAN": {"shape": "One N lies on a 4-fold site of O, with 1 Zr at 2.07 Å and 3 In at 2.13 to 2.21 Å. One Zr lies on a 6-fold site of In, with 1 N at 2.07 Å and 5 O at 2.09 to 2.24 Å. Those two atoms are 2.07 Å apart. The site of In that holds Zr is of kind 2 of 2, which has 6 O at 2.13 to 2.23 Å in the perfect crystal.", "largest_force_eV_per_Å": 0.02, "nearest_and_most_shifted_atoms": {"columns": "atom, x, y and z (Å from the defect's middle), Bader charge (e), and initial-state shift (eV; In 3d, N 1s, O 1s and Zr 3d) from its own site in the perfect crystal, or for one of the defect's own atoms from its reference", "rows": ["N1 -0.730 0.361 -0.639 -1.58 +0.35", "Zr2 0.730 -0.361 0.640 +2.57 -0.76", "O3 -0.310 -1.902 1.590 -1.32 +0.06", "O4 1.842 -1.890 -0.261 -1.32 +0.06", "In5 -1.754 -0.696 -2.183 +1.87 -0.18", "O6 2.286 0.374 1.956 -1.32 +0.06", "In7 -1.781 1.790 0.616 +1.88 -0.09", "In8 0.402 1.803 -1.872 +1.88 -0.14", "O9 -0.405 0.807 2.138 -1.33 -0.11", "O10 2.014 0.835 -0.746 -1.33 -0.16", "O11 -0.353 3.207 -0.298 -1.29 -0.18", "O12 -0.353 0.489 -3.509 -1.29 -0.23", "O13 -2.772 -1.859 -0.669 -1.29 -0.12", "O14 -3.207 0.474 1.649 -1.28 -0.02", "In15 -1.795 -0.713 2.875 +1.93 +0.05", "In16 3.324 1.836 0.658 +1.93 +0.06", "O17 -3.125 0.864 -3.002 -1.29 -0.11"]}, "references": {"N_O(-1)": "One N lies on a 4-fold site of O, with 4 In at 2.09 to 2.16 Å.", "Zr_In(+1)": "One Zr lies on a 6-fold site of In, with 6 O at 2.07 to 2.19 Å. The site of In that holds Zr is of kind 2 of 2, which has 6 O at 2.13 to 2.23 Å in the perfect crystal."}, "primitive_cell_Å": ["5.0785 5.0785 5.0785", "5.0785 -5.0785 -5.0785", "-5.0785 5.0785 -5.0785"], "supercell_matrix": [[-1, 1, 0], [-1, -1, -2], [-1, -2, -1]], "nearest_image_Å": 14.4}, "run_times": ["r²SCAN relaxation in VASP, with core levels and a triplet's single point, 3 runs (160 atoms): 989 to 1,210 s each on 16 vCPUs (AMD EPYC).", "r²SCAN relaxation of the perfect cell in VASP, with core levels and Bader charges (160 atoms): 545 s on 16 vCPUs (AMD EPYC).", "r²SCAN single point in VASP, and its Bader charges in critic2, 4 runs (160 atoms): 515 to 965 s each on 16 vCPUs (AMD EPYC).", "r²SCAN single points without a core hole and with each, in VASP, from a semilocal warm-up, 5 runs (160 atoms): 1,473 to 4,925 s each on 16 vCPUs (AMD EPYC, Intel Xeon).", "HSE06 single point without a core hole, in VASP, from a semilocal warm-up, 4 runs (160 atoms): 1,427 to 2,532 s each on 16 vCPUs (AMD EPYC, Intel Xeon).", "HSE06 single point with a core hole, in VASP, from a semilocal warm-up, 8 runs (160 atoms): 1,408 to 4,252 s each on 16 vCPUs (AMD EPYC, Intel Xeon).", "PBEsol single points without a core hole and with each, in VASP, from a semilocal warm-up, 5 runs (160 atoms): 307 to 1,126 s each on 16 vCPUs (AMD EPYC, Intel Xeon).", "PBEsol single point without a core hole, in VASP, from a semilocal warm-up (160 atoms): 215 s on 16 vCPUs (AMD EPYC)."]}